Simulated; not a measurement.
{"formula": "C22H28N2NiO10", "space_group": "P-1", "property": "effective masses", "method": {"name": "r²SCAN+rVV10 without spin–orbit coupling or phonons, as the bare bands' conductivity masses, averaged over each edge's carriers at 300 K", "program": "The DFT code and BoltzTraP2 26.3.1"}, "notes": ["A carrier's mass is the harmonic mean over directions.", "The distance to the next band is the least at one k-point, among the states within 0.1 eV of the edge.", "A density-of-states mass is that of one band with both spins which would hold as many carriers.", "The moments are held in their order, which a real crystal may have lost at 300 K. Another order, even of nearly the same energy, can halve or double a heavy mass.", "Values are capped at 50 mₑ. A heavier mass is only rough, and the interpolation's noise can make it far too light.", "Coordinates of k are in the reciprocal axes of the conventional cell.", "The remaining notes are on the crystal's structure and ground state.", "Without a U, the gap in r²SCAN+rVV10 of a compound with moments on an open d shell can be several times too narrow.", "r²SCAN+rVV10 can choose the wrong magnetic order, or give one to a crystal that really has none."], "caution": "Some of these results are doubtful; see the notes after them.", "structure": {"cell": {"a": 7.044, "b": 8.67, "c": 10.092, "alpha": 79.69, "beta": 74.41, "gamma": 69.59}, "sites": [["N", "2i", 0.0938, 0.2189, 0.937], ["H", "2i", 0.0329, 0.9012, 0.3832], ["H", "2i", 0.1396, 0.7072, 0.6895], ["H", "2i", 0.1351, 0.2777, 0.427], ["H", "2i", 0.2008, 0.7298, 0.1948], ["H", "2i", 0.1776, -0.0056, 0.5276], ["H", "2i", 0.1862, 0.9457, 0.7539], ["H", "2i", 0.3056, 0.4961, 0.3663], ["H", "2i", 0.3607, 0.5605, 0.8541], ["H", "2i", 0.364, 0.9286, 0.3124], ["H", "2i", 0.3614, 0.898, 0.8372], ["H", "2i", 0.3697, 0.2089, 0.6], ["H", "2i", 0.4625, 0.3157, 0.0267], ["H", "2i", 0.4609, 0.7639, 0.5614], ["H", "2i", 0.5175, 0.6297, 0.4316], ["Ni", "1a", 0, 0, 0], ["C", "2i", 0.0343, 0.351, 0.8439], ["C", "2i", 0.0663, 0.6114, 0.7124], ["C", "2i", 0.0877, 0.3797, 0.3507], ["C", "2i", 0.1266, 0.6349, 0.2206], ["C", "2i", 0.1311, 0.4775, 0.8105], ["C", "2i", 0.1843, 0.5036, 0.316], ["C", "2i", 0.2413, 0.2122, 0.9986], ["C", "2i", 0.2887, 0.4638, 0.8773], ["C", "2i", 0.2927, 0.0671, 0.1036], ["C", "2i", 0.3437, 0.3312, 0.9718], ["C", "2i", 0.4905, 0.757, 0.4501], ["O", "2i", 0.116, 0.0549, 0.6106], ["O", "2i", 0.204, 0.9601, 0.1159], ["O", "2i", 0.2289, 0.8826, 0.8392], ["O", "2i", 0.3147, 0.8668, 0.4001], ["O", "2i", 0.4174, 0.0577, 0.1756]], "relaxed_in": "r²SCAN+rVV10", "starting_structure": "a measured one from the Crystallography Open Database"}, "values": {"electron_mass_mₑ": 4.8, "electron_masses_by_direction_mₑ": {"at 6° from c": 2.2, "at 19° from the normal to the ac plane": 7.4, "at 24° from a": 28}, "electron_density_of_states_mass_mₑ": 4.2, "effective_density_of_conduction_states_at_300_K_per_cm3": 2.1e+20, "conduction_bottom_at": "zone-boundary point k = (0, 0.5, 0)", "distance_to_the_next_conduction_band_of_its_spin_eV": 0.21, "distance_to_the_conduction_bottom_of_the_other_spin_eV": 0.01, "hole_mass_mₑ": 12, "hole_masses_by_direction_mₑ": {"along a": 4.1, "at 4° from the normal to the ac plane": "over 50", "normal to the ab plane": "over 50"}, "hole_density_of_states_mass_mₑ": 7.0, "effective_density_of_valence_states_at_300_K_per_cm3": 4.6e+20, "valence_top_at": "zone-boundary point k = (0, 0, 0.5)", "distance_to_the_next_valence_band_of_its_spin_eV": 0.15, "distance_to_the_valence_top_of_the_other_spin_eV": 0.21}, "ground_state": {"method": "r²SCAN+rVV10", "program": "dft", "energy_above_hull_meV_per_atom": 139, "magnetic_order": "ferromagnetic", "kind_of_order_is_decided_in_this_method": false}, "notes_on_the_results": {"notes": ["Holes, whose edge lies at the zone-boundary point k = (0, 0, 0.5): 4.11 mₑ along a, 320 at 4° from the normal to the ac plane and 1900 normal to the ab plane, with a harmonic mean of 12.2. Their density-of-states mass, that of one band with both spins which would hold as many carriers as all their valleys do, is 6.97 mₑ. At the edge's own wavevector, the next band of its spin lies 0.32 eV lower. Among the states within 0.1 eV of the edge, that vertical distance falls to about 0.15 eV. The other spin's edge lies about 0.21 eV lower.", "HSE06 puts the valence top at zone-boundary point k = (0, 0.5, 0.5), so the holes' masses may differ from these.", "The remaining notes are on the crystal's structure and ground state.", "Its volume ends 10% smaller and its cell's c ends 6% shorter than in the measured structure from which it began. The calculation leaves out thermal and zero-point expansion.", "The magnetic order is undecided, since the lowest states are too close to rank with confidence. The spins lie 7.0 Å or more apart and hardly couple, so they would be paramagnetic at all but the lowest temperatures.", "The gap depends on the order: in r²SCAN+rVV10 and on the same k-points, another state, with opposed spins and no net moment, has a gap that is 0.06 eV wider."], "on_the_method": {"known_error": "We have no test on magnets or on crystals of molecules or on bands as narrow as its electrons' and holes', whose masses depend strongly on the functional, and whose real carriers often hop as small polarons."}}, "run_times": {"this_property": ["r²SCAN+rVV10 single point with band energies, 5 runs (63 atoms, 80 k-points, spin-polarised): from 38 s (bands at 46 k-points) to 1.8 min (bands at 320 k-points) on 16 vCPUs (AMD EPYC), summing to 6.2 min.", "BoltzTraP2, band interpolation and Boltzmann transport (63 atoms, 9 bands, 346 irreducible k-points): 5 s on 4 vCPUs (AMD EPYC).", "Together these used 1.7 vCPU-hours."]}}